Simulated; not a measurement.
{"formula": "YRh2GeSi", "space_group": "I4mm", "property": "Bader charges", "method": {"name": "r²SCAN, with Bader's analysis of the density", "program": "our DFT code", "known_error": "In our tests on over 100 crystals, our DFT code's and VASP's mean charges of an element differed by 0.01 e in the median, and by about 0.3 e at most, in perchlorates, where our DFT code's match a calculation with all the electrons."}, "notes": ["A Bader charge is not an oxidation state: in a salt it's usually smaller, and in an alloy it also counts how the atoms share the space.", "Our own script averages the atoms' charges, and gives any maximum of the density on a bond between two like atoms of a non-metal or metalloid to those atoms.", "Electrons between the atoms, as in an electride, count as an atom's unless the density has a maximum there."], "structure": {"cell": {"a": 4.072, "c": 10.134}, "sites": [["Y", "2a", 0, 0, 0], ["Rh", "4b", 0, 0.5, 0.2434], ["Ge", "2a", 0, 0, 0.3808], ["Si", "2a", 0, 0, 0.6256]], "relaxed_in": "r²SCAN", "starting_structure": "a calculated one from the Open Quantum Materials Database"}, "values": {"mean_charges_e": {"Y": 1.77, "Rh": -0.93, "Ge": -0.32, "Si": 0.41}, "mean_basin_volumes_Å3": {"Y": 15.0, "Rh": 18.9, "Ge": 17.5, "Si": 13.6}}, "ground_state": {"method": "r²SCAN", "program": "our DFT code", "energy_above_hull_meV_per_atom": 0, "magnetic_order": "none"}, "run_times": {"this_property": ["Our DFT code, r²SCAN single point with Bader charges (5 atoms, 1,125 k-points): 17 s on 4 vCPUs (AMD EPYC)."]}}